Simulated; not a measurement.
{"formula": "Ge7Si9", "space_group": "P1", "property": "Seebeck coefficient against doping and temperature", "of": {"carriers": "holes"}, "method": {"name": "Boltzmann equation at a constant relaxation time, on HSE06's bands with spin–orbit coupling, as our own script fitted them to its levels and r²SCAN's", "program": "The DFT code and BoltzTraP2 26.3.1", "known_error": "In our tests on 16 doped crystals with gaps under 1 eV in r²SCAN, it missed 66 measured coefficients by 20 μV/K in the median, and nine in ten by under 70."}, "notes": ["BoltzTraP2 interpolated the bands from 575 k-points that symmetry leaves distinct, and misses further points near the edges by about 6 meV.", "Each mass is that of one parabolic band with as many holes and the same conductivity or Seebeck coefficient. Those are of the holes alone, and count the undoped crystal's own among them.", "The values without an axis are for grains of all orientations side by side. In so low a symmetry the axes are the conductivity's principal ones, which are found anew at each doping and temperature.", "While one sign of carrier conducts, the coefficient depends on how the relaxation time changes with energy, and not on its length. The second set of values has scattering in proportion to the density of states, which in doped crystals missed measurements by more, nearly always falling short, and sometimes had the wrong sign.", "Doping only moves the Fermi level in the static crystal's bands, which is crude at 10²¹ per cm³. Phonon drag and polarons are left out, and whether the crystal can be so doped or so heated isn't calculated."], "caution": "Some of these results are doubtful; see the notes after them.", "values": {"net_doping_per_cm3": [1e+18, 1e+19, 1e+20, 1e+21], "seebeck_coefficient_microvolt_per_K": {"300 K": [430, 242, 110, 31], "600 K": [556, 362, 187, 59], "900 K": [577, 426, 239, 82]}, "seebeck_coefficient_with_scattering_by_density_of_states_microvolt_per_K": {"300 K": [345, 160, 57, 25], "600 K": [462, 269, 116, 39], "900 K": [512, 341, 168, 50]}, "seebeck_coefficient_by_axis_microvolt_per_K": {"best conducting": {"300 K": [420, 234, 110, 32], "600 K": [552, 359, 188, 60], "900 K": [579, 428, 240, 83]}, "second": {"300 K": [438, 249, 107, 33], "600 K": [558, 362, 186, 61], "900 K": [575, 426, 240, 84]}, "third": {"300 K": [432, 245, 112, 28], "600 K": [559, 364, 188, 56], "900 K": [577, 426, 237, 78]}}, "conductivity_over_relaxation_time_1e18_per_ohm_m_s": {"300 K": [0.088, 0.87, 7.9, 74], "600 K": [0.081, 0.81, 7.8, 73], "900 K": [0.083, 0.78, 7.7, 71]}, "conductivity_over_relaxation_time_by_axis_1e18_per_ohm_m_s": {"best conducting": {"300 K": [0.097, 0.94, 8.2, 79], "600 K": [0.084, 0.84, 8.1, 78], "900 K": [0.086, 0.81, 8.0, 75]}, "second": {"300 K": [0.085, 0.85, 7.9, 76], "600 K": [0.082, 0.82, 7.8, 75], "900 K": [0.084, 0.79, 7.7, 73]}, "third": {"300 K": [0.081, 0.8, 7.5, 68], "600 K": [0.076, 0.76, 7.5, 67], "900 K": [0.078, 0.74, 7.3, 65]}}, "undoped_seebeck_coefficient_microvolt_per_K": {"600 K": 4, "900 K": 22}, "undoped_seebeck_coefficient_with_scattering_by_density_of_states_microvolt_per_K": {"600 K": 346, "900 K": 205}, "undoped_seebeck_coefficient_by_axis_microvolt_per_K": {"best conducting": {"600 K": -8, "900 K": 16}, "second": {"600 K": -14, "900 K": 21}, "third": {"600 K": 38, "900 K": 31}}, "undoped_conductivity_over_relaxation_time_1e18_per_ohm_m_s": {"600 K": 0.00056, "900 K": 0.027}, "undoped_conductivity_over_relaxation_time_by_axis_1e18_per_ohm_m_s": {"best conducting": {"600 K": 0.00058, "900 K": 0.029}, "second": {"600 K": 0.00058, "900 K": 0.028}, "third": {"600 K": 0.00051, "900 K": 0.026}}, "undoped_carriers_of_each_sign_per_cm3": {"600 K": 3500000000000000.0, "900 K": 1.8e+17}, "fermi_level_below_the_valence_band_top_eV": {"300 K": [-0.06, 0.01, 0.11, 0.39], "600 K": [-0.18, -0.06, 0.09, 0.39], "900 K": [-0.34, -0.16, 0.04, 0.38]}, "conductivity_mass_in_electron_masses": {"300 K": [0.32, 0.33, 0.36, 0.38], "600 K": [0.35, 0.35, 0.36, 0.38], "900 K": [0.36, 0.36, 0.37, 0.4]}, "seebeck_mass_in_electron_masses": {"300 K": [0.61, 0.64, 0.86, 1.0], "600 K": [0.81, 0.83, 0.93, 1.0], "900 K": [0.92, 0.92, 0.96, 0.95]}, "highest_power_factor_over_relaxation_time_1e10_W_per_m_K2_s": {"300 K": 10, "600 K": 34, "900 K": 59}, "doping_at_that_power_factor_per_cm3": {"300 K": 3e+20, "600 K": 4e+20, "900 K": 4e+20}, "seebeck_coefficient_at_that_power_factor_microvolt_per_K": {"300 K": 70, "600 K": 109, "900 K": 135}, "with_a_coefficient_of_at_least_100_microvolt_per_K": {"highest_power_factor_over_relaxation_time_1e10_W_per_m_K2_s": {"300 K": 9.7}, "doping_at_that_power_factor_per_cm3": {"300 K": 1e+20}, "seebeck_coefficient_at_that_power_factor_microvolt_per_K": {"300 K": 101}}, "gap_of_these_bands_eV": 1.0}, "structure": {"cell": {"a": 7.83, "b": 9.585, "c": 9.587, "alpha": 109.47, "beta": 90, "gamma": 90.01}, "sites": [["Ge", "1a", 0, 0, 0], ["Ge", "1a", 0, 0.4953, 0.4963], ["Ge", "1a", 0.2442, 0.8694, 0.6216], ["Ge", "1a", 0.2469, 0.622, 0.8729], ["Ge", "1a", 0.2491, 0.123, 0.6189], ["Ge", "1a", 0.4948, 0.2485, 0.9973], ["Ge", "1a", 0.4947, 0.739, 0.4906], ["Ge", "1a", 0.7432, 0.1229, 0.6226], ["Ge", "1a", 0.7436, 0.37, 0.3686], ["Ge", "1a", 0.7436, 0.8731, 0.8743], ["Ge", "1a", 0.7452, 0.1146, 0.3655], ["Ge", "1a", 0.7452, 0.618, 0.8718], ["Ge", "1a", 0.7479, 0.8673, 0.6185], ["Ge", "1a", 0.9973, 0.2507, 0.7508], ["Si", "1a", 0.0002, 0.9923, 0.2475], ["Si", "1a", 0.2445, 0.3745, 0.1251], ["Si", "1a", 0.2456, 0.6203, 0.1237], ["Si", "1a", 0.2468, 0.1185, 0.3669], ["Si", "1a", 0.2484, 0.3664, 0.3689], ["Si", "1a", 0.2484, 0.8731, 0.8729], ["Si", "1a", 0.4918, 0.991, 0.2424], ["Si", "1a", 0.4925, 0.4902, 0.4957], ["Si", "1a", 0.4924, 0.9968, 0.9976], ["Si", "1a", 0.495, 0.2493, 0.7468], ["Si", "1a", 0.4951, 0.4937, 0.7437], ["Si", "1a", 0.495, 0.7433, 0.2414], ["Si", "1a", 0.7465, 0.6215, 0.1236], ["Si", "1a", 0.7477, 0.3743, 0.1206], ["Si", "1a", 0.9972, 0.2521, 0.0023], ["Si", "1a", 0.997, 0.4986, 0.7472], ["Si", "1a", 0.9974, 0.7444, 0.4921], ["Si", "1a", 0.9972, 0.7447, 0.2454]], "relaxed_in": "r²SCAN", "starting_structure": "a calculated one from the Open Quantum Materials Database"}, "ground_state": {"method": "r²SCAN", "program": "dft", "energy_above_hull_meV_per_atom": 9, "magnetic_order": "none"}, "notes_on_the_results": {"notes": ["The bands are r²SCAN's, corrected by a fit to HSE06's own levels at 60 k-points. Near the edges the fit misses a point that is left out of it by about 16 meV, on average.", "The bands have a gap of 1.00 eV, against a gap of 0.68 eV in r²SCAN with spin–orbit coupling.", "Within 0.3 eV of their top, the valence bands have maxima at Γ (one valley, shared by 2 bands) and at Γ (one valley, 0.18 eV lower).", "The undoped crystal's own electrons and holes change the coefficient by 10 μV/K or more up to 10¹⁸ per cm³ at 900 K, and the second set's often at heavier doping and lower temperature too. Those values hang on the gap, and on giving electrons and holes the same relaxation time.", "The undoped values hang on the gap, and the coefficient above all on the assumption that electrons and holes have the same relaxation time. At 600 K they hold only for a perfect crystal, since a real one's defects can outnumber so few carriers. At 300 K the gap is too wide for the sums to give them.", "The highest power factor is sought among the dopings of 10¹⁷ to 10²¹ per cm³ that give the coefficient the carriers' own sign, and leave the Fermi level within 0.5 eV of the gap. At 300 K its coefficient is under 100 μV/K in size, so the carriers' own conduction of heat would leave a poor thermoelectric.", "The remaining notes are on the crystal's structure and ground state.", "At its size, the gap in r²SCAN is typically 20 to 40% too narrow, by our tests, and can be under half the real one."]}, "run_times": {"this_property": ["r²SCAN+SOC single point with band energies, 15 runs (32 atoms, 36 k-points): from 88 s (bands at 9 k-points) to 6.3 min (bands at 55 k-points) on 16 vCPUs (Intel Xeon), summing to 59 min.", "Gaussian-process model of a hybrid's correction to the bands, 5 runs: 4 to 8 s each on 4 vCPUs (AMD EPYC), summing to 27 s.", "HSE06+SOC single point with band energies, 9 runs (32 atoms, 8 k-points, bands at 6 k-points, light settings): 7.8 to 12 min each on 32 vCPUs (Intel Xeon), summing to 91 min.", "BoltzTraP2, band interpolation and Boltzmann transport (32 atoms, 32 bands, 575 irreducible k-points): 30 s on 4 vCPUs (AMD EPYC).", "BoltzTraP2, band interpolation and search for valleys (32 atoms, 32 bands, 575 irreducible k-points): 19 s on 4 vCPUs (AMD EPYC).", "Together these used 64 vCPU-hours."]}}